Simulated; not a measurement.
{"material": "amorphous SiO₂/largely crystalline HfO₂ with an oxide layer of 75% Sn and 25% Ag", "family": "dipole layers between amorphous silica and largely crystalline hafnia", "design": {"dopant": "Sn", "codopant": "Ag", "share": 25}, "added_cations_1e14_per_cm2": {"Ag": 1.81, "Sn": 5.44}, "method": "Learned potentials made this structure. NEP89 quenched the two films, and PET-MAD relaxed them, and then, with every mass set to 25 u, melted the middle of the stack at 5000 K, held it at 3200 K for 4.5 ps, cooled it to 1400 K in 9 ps and then to 100 K, and relaxed it. r²SCAN at 500 eV (PAW, Γ point, dipole correction) then relaxed it for up to 12 steps, towards 0.12 eV/Å. Atoms tagged 0 stayed where the potentials put them, and those tagged 2 moved as one body. The undoped stacks' and crystalline oxides' values were calculated beforehand in the DFT code, with the same PAW files. A threshold shift is the vacuum step of a blank, which is the same stack with a layer of HfO₂, less this stack's.", "check_against_measurements": "This method missed its check: for six elements, differences between mean shifts were 0.32 V off, where 0.25 was allowed and predicting no change gives 0.44. That supports a large change's direction, and not its size. The other quantities are unchecked. No measured shift was compared for Ag. No measured shift was compared for Sn.", "limits": "There is no silicon channel, gate metal or fixed charge, and the layer was put at the interface by hand. The potentials have no explicit long-range electrostatics. PET-MAD's energies favour large dipoles more than r²SCAN's do, so it probably exaggerates differences between layers. The slab's free faces can set its gap. The melt's height is fixed by an assumed volume for each oxide, which the added thickness mostly repeats.", "note": "This is one small glass. Its step scatters from glass to glass by 0.6 to 1.2 V, depending on the layer, so only the mean of many is a prediction. A state's shares are as the DFT code divides it among the atoms, and another division would give other shares.", "zero_of_the_shifts": "The blank only adds HfO₂ to HfO₂, which should shift nothing, yet its vacuum step lies 0.26 ± 0.05 V from that of the stack with no layer, for an unknown cause. So the zero of these shifts is unsure by about that much, and those from the blank were mostly more negative than the measured ones. This layer's mean shift is negative from the blank and positive from the stack with no layer, so the calculation doesn't show which way it moves a threshold.", "threshold_shift_of_all_cells_V": {"mean": -0.268, "standard_error": 0.071, "cells": 116, "mean_from_the_stack_with_no_layer": 0.018}, "r2SCAN": {"vacuum_step_hafnia_less_silica_eV": -0.377, "slab_gap_eV": 2.165, "highest_filled_state_shares": {"O": 0.68, "Si": 0.0, "Hf": 0.03, "Sn": 0.01, "Ag": 0.28}, "lowest_empty_state_shares": {"O": 0.56, "Si": 0.06, "Hf": 0.02, "Sn": 0.32, "Ag": 0.04}, "threshold_shift_V": -0.357, "largest_force_left_eV_per_angstrom": 0.054, "dopants": {"Ag": {"effective_coordination_number": 4.25, "oxygen_bond_angstrom": 2.381, "share_of_its_oxygens_on_Si": 0.43, "share_of_its_oxygens_on_Hf": 0.43}, "Sn": {"effective_coordination_number": 4.71, "oxygen_bond_angstrom": 1.996, "share_of_its_oxygens_on_Si": 0.56, "share_of_its_oxygens_on_Hf": 0.52}}, "Si_O_Si_bridges": 38, "oxygens_on_one_Si": 20, "O_O_bonds": 0}, "structure_from_the_learned_potentials": {"cell_angstrom": [10.5, 10.5, 29.0], "elements": "O O Si O O O O O O O Si O O O Si Si O O Si Si O O Si Si O O Si O Si Si O Si Si Si Si Si O Si Si O Si O Si O O O O O Si O O O O O O Si O O O O O O O Si O O Si O O O O O O Hf Hf Hf O O O Hf O O O O O Hf O O O Hf Hf Hf O O O Hf O O O O O Hf O O O O O O O Hf O O O O Hf O Hf O O Hf Hf O O O Hf O O O O O Hf O Hf Hf Hf Hf O Hf O O O Hf O Hf Sn O Sn O O Sn O Ag O O Sn O O O O O Sn Sn O Ag O", "tags": "101000101101001011110110100000111000111111111010111100001000001000010111221122212111221111121222212112122121221211111212211122222221111211122221111111111111111111111", "positions_angstrom": [[8.541, 8.827, 9.954], [10.096, 2.97, 6.009], [8.835, 7.674, 13.116], [10.276, 7.886, 8.132], [8.275, 9.634, 7.489], [0.673, 5.413, 7.251], [8.343, 5.242, 10.17], [6.567, 9.819, 5.344], [1.297, 6.359, 9.651], [5.942, 2.252, 15.101], [7.968, 6.648, 6.358], [5.947, 4.569, 11.009], [10.433, 0.871, 7.554], [6.603, 4.826, 8.35], [7.99, 6.46, 15.61], [10.237, 1.318, 5.999], [8.11, 4.889, 16.124], [2.354, 9.121, 12.844], [10.374, 1.652, 13.784], [3.13, 7.583, 12.906], [8.426, 7.992, 5.502], [4.598, 4.008, 13.311], [7.897, 1.836, 11.927], [3.906, 7.888, 7.908], [4.39, 7.713, 11.898], [9.047, 0.356, 5.375], [1.273, 0.52, 8.385], [5.052, 3.951, 6.528], [8.095, 9.594, 5.876], [8.754, 8.41, 8.441], [8.463, 2.643, 10.64], [5.138, 8.041, 10.531], [3.422, 2.005, 9.841], [2.573, 0.771, 5.845], [4.541, 2.48, 6.979], [5.128, 10.182, 6.009], [3.122, 1.511, 14.286], [1.36, 7.157, 16.563], [7.542, 9.315, 11.115], [7.538, 8.214, 12.286], [6.747, 5.398, 9.878], [7.137, 4.029, 19.725], [5.155, 3.488, 11.896], [3.843, 3.056, 11.008], [3.508, 0.594, 10.724], [2.347, 10.496, 7.28], [8.812, 1.918, 13.273], [4.578, 6.407, 7.759], [9.273, 3.897, 10.005], [0.051, 4.129, 10.988], [6.174, 6.901, 10.056], [7.957, 0.279, 11.563], [7.896, 7.128, 7.927], [5.435, 1.147, 6.691], [3.135, 2.264, 6.183], [9.962, 4.317, 6.971], [6.465, 7.001, 15.72], [4.354, 2.448, 8.586], [2.32, 7.533, 7.669], [6.473, 6.124, 6.001], [8.878, 5.3, 6.248], [1.109, 0.936, 5.164], [4.023, 8.378, 9.426], [0.96, 6.769, 8.145], [9.624, 3.639, 8.418], [4.681, 8.892, 6.894], [5.628, 5.337, 7.152], [1.919, 1.859, 9.169], [3.78, 10.468, 5.085], [9.936, 7.246, 12.026], [4.637, 3.893, 20.221], [0.978, 10.016, 9.656], [5.819, 5.71, 21.904], [7.074, 2.208, 23.486], [0.601, 3.984, 16.303], [8.701, 0.762, 18.154], [8.542, 5.712, 22.091], [5.82, 2.209, 21.904], [5.782, 0.459, 23.86], [6.21, 5.745, 19.898], [5.78, 7.465, 23.86], [10.088, 9.722, 17.857], [0.932, 5.861, 15.711], [2.411, 5.55, 19.273], [0.527, 3.961, 23.852], [9.658, 7.46, 22.379], [5.989, 9.42, 10.667], [4.953, 8.663, 17.98], [4.942, 4.262, 16.479], [3.16, 0.725, 18.868], [0.511, 9.21, 19.584], [7.076, 9.207, 23.486], [4.644, 0.389, 20.232], [3.294, 2.211, 22.1], [5.822, 9.205, 21.902], [9.657, 3.96, 22.378], [0.528, 0.46, 23.853], [10.157, 2.117, 17.863], [8.544, 9.209, 22.092], [4.671, 2.196, 18.272], [2.592, 0.404, 16.996], [4.406, 7.463, 22.39], [2.279, 2.701, 19.026], [8.224, 7.458, 23.909], [2.969, 3.96, 23.912], [10.08, 7.497, 20.272], [5.781, 3.963, 23.861], [0.833, 7.323, 18.094], [8.221, 3.96, 23.904], [1.819, 9.209, 23.485], [10.09, 3.982, 20.334], [0.527, 7.46, 23.853], [7.324, 2.299, 17.85], [4.325, 9.65, 15.171], [3.701, 4.041, 18.33], [1.57, 0.525, 19.999], [0.448, 2.245, 19.722], [0.57, 5.704, 21.896], [7.162, 7.486, 19.651], [1.82, 5.708, 23.484], [7.076, 5.71, 23.485], [4.652, 7.497, 20.367], [7.067, 0.312, 19.386], [8.985, 7.453, 16.388], [9.657, 0.461, 22.38], [3.292, 9.213, 22.1], [2.968, 0.461, 23.915], [3.293, 5.712, 22.098], [0.567, 2.208, 21.898], [8.223, 0.459, 23.907], [4.408, 0.461, 22.391], [9.658, 0.53, 20.104], [2.385, 10.387, 15.197], [6.018, 9.089, 19.735], [4.741, 7.868, 15.957], [4.408, 3.963, 22.388], [4.873, 5.816, 18.405], [6.098, 2.288, 19.71], [2.558, 3.584, 16.423], [0.569, 9.206, 21.898], [8.54, 2.21, 22.091], [1.821, 2.21, 23.484], [2.966, 7.46, 23.913], [0.395, 5.743, 19.573], [9.698, 9.274, 15.852], [10.451, 4.769, 17.948], [3.421, 7.301, 18.819], [1.171, 8.577, 15.735], [8.228, 0.049, 16.317], [0.668, 5.925, 11.4], [6.295, 2.258, 12.118], [6.253, 10.494, 15.564], [3.018, 7.086, 16.829], [9.331, 8.944, 13.943], [6.782, 3.476, 16.408], [0.311, 0.452, 14.865], [3.699, 7.276, 14.354], [0.701, 1.244, 12.406], [8.396, 6.408, 14.022], [2.187, 6.352, 12.491], [4.064, 3.102, 15.014], [1.757, 10.435, 11.423], [0.206, 3.023, 14.574], [4.887, 0.376, 12.877], [2.495, 9.011, 19.194]]}, "structure_after_r2SCAN": {"cell_angstrom": [10.5, 10.5, 29.0], "elements": "O O Si O O O O O O O Si O O O Si Si O O Si Si O O Si Si O O Si O Si Si O Si Si Si Si Si O Si Si O Si O Si O O O O O Si O O O O O O Si O O O O O O O Si O O Si O O O O O O Hf Hf Hf O O O Hf O O O O O Hf O O O Hf Hf Hf O O O Hf O O O O O Hf O O O O O O O Hf O O O O Hf O Hf O O Hf Hf O O O Hf O O O O O Hf O Hf Hf Hf Hf O Hf O O O Hf O Hf Sn O Sn O O Sn O Ag O O Sn O O O O O Sn Sn O Ag O", "tags": "101000101101001011110110100000111000111111111010111100001000001000010111221122212111221111121222212112122121221211111212211122222221111211122221111111111111111111111", "positions_angstrom": [[8.514, 8.867, 9.933], [10.096, 2.97, 6.009], [9.006, 7.714, 12.982], [10.276, 7.886, 8.132], [8.275, 9.634, 7.489], [0.673, 5.413, 7.251], [8.374, 5.24, 10.159], [6.567, 9.819, 5.344], [1.339, 6.315, 9.627], [6.067, 2.27, 14.987], [7.968, 6.648, 6.358], [5.959, 4.58, 10.951], [10.433, 0.871, 7.554], [6.603, 4.826, 8.35], [8.207, 6.473, 15.428], [10.237, 1.318, 5.999], [8.323, 4.905, 15.939], [2.443, 9.059, 12.764], [10.507, 1.683, 13.679], [3.181, 7.512, 12.861], [8.426, 7.992, 5.502], [4.662, 4.074, 13.242], [7.944, 1.85, 11.927], [3.906, 7.888, 7.908], [4.403, 7.551, 11.807], [9.047, 0.356, 5.375], [1.273, 0.52, 8.385], [5.052, 3.951, 6.528], [8.095, 9.594, 5.876], [8.754, 8.41, 8.441], [8.493, 2.626, 10.615], [5.168, 8.017, 10.505], [3.425, 1.991, 9.834], [2.573, 0.771, 5.845], [4.541, 2.48, 6.979], [5.128, 10.182, 6.009], [3.27, 1.532, 14.125], [1.588, 7.198, 16.39], [7.55, 9.327, 11.131], [7.615, 8.224, 12.294], [6.784, 5.413, 9.859], [7.393, 4.158, 19.494], [5.197, 3.494, 11.85], [3.872, 3.029, 10.999], [3.533, 0.566, 10.672], [2.347, 10.496, 7.28], [8.913, 1.935, 13.232], [4.578, 6.407, 7.759], [9.292, 3.888, 10.003], [0.072, 4.111, 10.982], [6.247, 6.929, 10.013], [7.953, 0.288, 11.583], [7.896, 7.128, 7.927], [5.435, 1.147, 6.691], [3.135, 2.264, 6.183], [9.962, 4.317, 6.971], [6.668, 6.982, 15.46], [4.354, 2.448, 8.586], [2.32, 7.533, 7.669], [6.473, 6.124, 6.001], [8.878, 5.3, 6.248], [1.109, 0.936, 5.164], [4.059, 8.403, 9.408], [0.96, 6.769, 8.145], [9.624, 3.639, 8.418], [4.681, 8.892, 6.894], [5.628, 5.337, 7.152], [1.917, 1.859, 9.162], [3.78, 10.468, 5.085], [10.025, 7.348, 11.784], [4.912, 4.05, 20.015], [1.0, 9.982, 9.621], [6.104, 5.859, 21.701], [7.359, 2.357, 23.282], [0.774, 4.014, 16.167], [8.958, 0.884, 17.947], [8.827, 5.861, 21.888], [6.105, 2.358, 21.7], [6.067, 0.608, 23.657], [6.478, 5.877, 19.69], [6.065, 7.614, 23.657], [10.319, 9.828, 17.661], [1.155, 5.899, 15.551], [2.677, 5.703, 19.11], [0.812, 4.11, 23.649], [9.943, 7.61, 22.176], [5.98, 9.408, 10.739], [5.216, 8.776, 17.763], [5.129, 4.357, 16.295], [3.421, 0.87, 18.692], [0.764, 9.354, 19.399], [7.361, 9.356, 23.282], [4.909, 0.515, 20.027], [3.579, 2.36, 21.897], [6.107, 9.355, 21.699], [9.941, 4.11, 22.174], [0.813, 0.609, 23.65], [10.432, 2.238, 17.615], [8.829, 9.359, 21.889], [4.927, 2.331, 18.089], [2.851, 0.498, 16.828], [4.691, 7.612, 22.187], [2.539, 2.846, 18.867], [8.508, 7.608, 23.706], [3.253, 4.11, 23.709], [10.341, 7.649, 20.083], [6.065, 4.112, 23.658], [1.039, 7.419, 17.902], [8.506, 4.11, 23.701], [2.104, 9.358, 23.282], [10.351, 4.121, 20.143], [0.811, 7.609, 23.65], [7.577, 2.404, 17.642], [4.511, 9.647, 14.965], [3.945, 4.187, 18.164], [1.822, 0.668, 19.794], [0.703, 2.397, 19.516], [0.855, 5.854, 21.693], [7.423, 7.622, 19.451], [2.105, 5.857, 23.281], [7.36, 5.86, 23.282], [4.925, 7.638, 20.164], [7.335, 0.444, 19.2], [9.141, 7.501, 16.23], [9.942, 0.61, 22.176], [3.577, 9.362, 21.897], [3.252, 0.61, 23.712], [3.577, 5.861, 21.895], [0.852, 2.358, 21.695], [8.508, 0.608, 23.704], [4.693, 0.61, 22.188], [9.916, 0.685, 19.879], [2.568, 10.417, 15.066], [6.29, 9.224, 19.534], [4.973, 7.884, 15.79], [4.693, 4.112, 22.185], [5.14, 5.968, 18.189], [6.369, 2.417, 19.515], [2.738, 3.622, 16.288], [0.854, 9.355, 21.695], [8.825, 2.359, 21.888], [2.106, 2.359, 23.281], [3.251, 7.61, 23.71], [0.66, 5.891, 19.399], [9.891, 9.302, 15.703], [10.727, 4.863, 17.8], [3.685, 7.438, 18.641], [1.371, 8.615, 15.561], [8.419, 0.092, 16.148], [0.707, 5.897, 11.377], [6.35, 2.291, 12.095], [6.445, 10.494, 15.405], [3.238, 7.16, 16.686], [9.558, 8.975, 13.783], [6.942, 3.542, 16.215], [0.487, 0.494, 14.746], [3.834, 7.245, 14.271], [0.77, 1.245, 12.273], [8.691, 6.398, 13.86], [2.195, 6.287, 12.513], [4.189, 3.117, 14.912], [1.806, 10.367, 11.378], [0.382, 3.068, 14.408], [5.016, 0.305, 12.796], [2.739, 9.126, 19.013]]}, "run_times": ["melt and quench of 2 cells with the learned potential PET-MAD, 64 runs (165 atoms): 2,189 to 5,012 s each on 4 vCPUs (AMD EPYC, Intel Xeon).", "r²SCAN relaxation, 127 runs (165 atoms): 136 to 1,533 s each on 16 vCPUs (AMD EPYC, Intel Xeon).", "HSE06 single point, 4 runs (165 atoms): 758 to 1,166 s each on 16 vCPUs (Intel Xeon)."]}